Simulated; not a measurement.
{"material": "amorphous Al₀.₉Hf₀.₁O₁.₅₅ on Si₃Ge", "family": "amorphous insulators on silicon, germanium and other cubic channels", "design": {"channel": "Si3Ge", "host": "Al", "guest": "Hf", "share": 0.1, "nitrogen": 0}, "what": "one periodic stack of amorphous Al₀.₉Hf₀.₁O₁.₅₅ and Si₃Ge(001), with two interfaces", "formula": "Al48Hf5Ge24O98Si64", "method": "A stack is periodic, with two abrupt interfaces on Si₃Ge(001), and has no native oxide, interlayer, hydrogen or fixed charge. The insulator has just enough extra anions to take the electrons of the faces' cut bonds. The channel is an unstrained, ordered cell of eight atoms, and not a random alloy. The insulator was melted and quenched between the faces by the learned potential PET-MAD, with every mass set to 25 u, under restraints that keep the channel whole, its back bonds free of anions, the anions apart and the film unpolarised. Then r²SCAN relaxed it for up to about eight steps at one k-point, with the channel's inner planes held, and lined up the two sides by the potentials at their atoms. The insulator's edges are medians over 6 cells of the glass alone, which PET-MAD quenched and r²SCAN relaxed. They are from PBE0 with 1/ε∞ of exact exchange, in one snapshot of PET-MAD's zero-point and 300 K vibrations. The channel's edges are HSE06's at r²SCAN's lattice, with the valence edge raised as spin–orbit coupling raises r²SCAN's. The code is our DFT code, but for the channel's lattice and spin–orbit shift and the glass's ε∞, which are VASP's.", "check_against_measurements": {"summary": "This method failed its check, against internal photoemission from one group on 12 channels and photoemission from seven groups on silicon. Between channels, a change in the insulator's conduction edge over the channel's valence edge was 0.68 eV off (root mean square), where 0.5 was allowed and predicting no change gives 0.70. A change of insulator was 0.69 eV off for electrons, against 0.64, and 0.87 for holes, against 0.92. Without silica, both were about twice as far off as predicting no change. Against internal photoemission, the conduction edges of insulators other than silica lay 0.5 eV too low on silicon, on average, and 0.5 eV too high on germanium. Barriers for holes were 0.7 eV too high on average, and Al₂O₃'s and HfO₂'s on silicon 0.9 to 2.3 eV too high. Nine of the alloy channels weren't compared, SiGe among them. The channel's gap, which the barrier for electrons subtracts, is unchecked, as are the density, the permittivity and the bonds.", "properties": {}}, "caveats": ["The potential feels no long-range field, and it sets where the ions near the interface end up, and so the interface's dipole. Melting eight pairs again in r²SCAN moved their mean barriers by up to 0.7 eV, and the standard errors leave that out.", "A stack has a gap if r²SCAN gives it over 0.3 eV at its one k-point. The others are averaged in, and the mean is unsound if they are the majority.", "By our own rule, a cell is partly crystallised if its cations' strongest Bragg peak is over half a perfect crystal's. Glassy ones have 0.15 to 0.4 of it, and some lie between.", "The hybrid's gaps of these glasses can miss those of real films by about 2 eV either way. Silica's is 9.9 eV against a measured 8.9 (Afanas'ev and Stesmans, 2000)."], "against_photoemission": "This very pair wasn't compared. In the check's Al₂O₃ on Si, the insulator's conduction edge over the channel's valence edge is 1.37 eV below the median of 4 series of measurements (whose values span 0.6 eV), and the barrier for holes is 1.87 eV above the median of 6 series of measurements (whose values span 1.0 eV). This design may miss by another amount.", "this_stack": {"electron_barrier_ev": null, "hole_barrier_ev": null, "r2scan_gap_at_one_k_point_ev": 1.209}, "mean_of_all_stacks": {"electron_barrier_ev": null, "hole_barrier_ev": null, "percent_with_a_gap": 100.0}, "partly_crystallised": false, "strongest_bragg_peak_of_the_cations": 0.205, "mean_atom_of_the_channel_faces": {"bonds_to_insulator_anions": 2.0, "bonds_to_insulator_cations": 0.0, "bonds_along_the_face": 0.0, "share_with_under_four_bonds": 0.0}, "largest_force_left_ev_angstrom": 0.066, "quench_ps": 13.8, "structure_from_learned_potential": {"lattice_angstrom": [[10.99, 0.0, 0.0], [0.0, 10.99, 0.0], [0.0, 0.0, 31.211]], "sites_fractional": [["Si", 0.9875, 0.9975, 0.4282], ["Si", 0.2741, 0.2621, 0.4356], ["Si", 0.0432, 0.5262, 0.4483], ["Si", 0.2437, 0.7356, 0.4425], ["Si", 0.5302, 0.0495, 0.4427], ["Si", 0.7581, 0.2272, 0.4364], ["Si", 0.4796, 0.4705, 0.4418], ["Si", 0.7826, 0.7953, 0.4446], ["Ge", 0.1209, 0.3747, 0.3983], ["Si", 0.389, 0.1313, 0.3929], ["Ge", 0.1337, 0.8703, 0.3963], ["Si", 0.381, 0.6236, 0.3993], ["Ge", 0.6332, 0.3738, 0.3997], ["Si", 0.8732, 0.1242, 0.3856], ["Ge", 0.6198, 0.878, 0.4022], ["Si", 0.8846, 0.6315, 0.4055], ["Si", 0.0017, 0.2544, 0.3501], ["Ge", 0.2562, 0.0021, 0.3522], ["Si", 0.001, 0.7475, 0.3538], ["Ge", 0.2531, 0.5026, 0.3529], ["Si", 0.5081, 0.2582, 0.3507], ["Ge", 0.741, 0.9929, 0.3498], ["Si", 0.5001, 0.7508, 0.3547], ["Ge", 0.7577, 0.5072, 0.3562], ["Si", 0.1236, 0.1264, 0.3081], ["Si", 0.3764, 0.3736, 0.3081], ["Si", 0.1236, 0.6264, 0.3081], ["Si", 0.3764, 0.8736, 0.3081], ["Si", 0.6236, 0.1264, 0.3081], ["Si", 0.8764, 0.3736, 0.3081], ["Si", 0.6236, 0.6264, 0.3081], ["Si", 0.8764, 0.8736, 0.3081], ["Si", 0.9986, 0.0014, 0.2651], ["Si", 0.2514, 0.2486, 0.2651], ["Si", 0.9986, 0.5014, 0.2651], ["Si", 0.2514, 0.7486, 0.2651], ["Si", 0.4986, 0.0014, 0.2651], ["Si", 0.7514, 0.2486, 0.2651], ["Si", 0.4986, 0.5014, 0.2651], ["Si", 0.7514, 0.7486, 0.2651], ["Ge", 0.1236, 0.3736, 0.2211], ["Si", 0.3764, 0.1264, 0.2211], ["Ge", 0.1236, 0.8736, 0.2211], ["Si", 0.3764, 0.6264, 0.2211], ["Ge", 0.6236, 0.3736, 0.2211], ["Si", 0.8764, 0.1264, 0.2211], ["Ge", 0.6236, 0.8736, 0.2211], ["Si", 0.8764, 0.6264, 0.2211], ["Si", 0.9986, 0.2486, 0.1761], ["Ge", 0.2514, 0.0014, 0.1761], ["Si", 0.9986, 0.7486, 0.1761], ["Ge", 0.2514, 0.5014, 0.1761], ["Si", 0.4986, 0.2486, 0.1761], ["Ge", 0.7514, 0.0014, 0.1761], ["Si", 0.4986, 0.7486, 0.1761], ["Ge", 0.7514, 0.5014, 0.1761], ["Si", 0.1236, 0.1264, 0.132], ["Si", 0.3764, 0.3736, 0.132], ["Si", 0.1236, 0.6264, 0.132], ["Si", 0.3764, 0.8736, 0.132], ["Si", 0.6236, 0.1264, 0.132], ["Si", 0.8764, 0.3736, 0.132], ["Si", 0.6236, 0.6264, 0.132], ["Si", 0.8764, 0.8736, 0.132], ["Si", 0.9978, 0.0029, 0.0879], ["Si", 0.2497, 0.2527, 0.0884], ["Si", 0.001, 0.5023, 0.0875], ["Si", 0.2455, 0.755, 0.0878], ["Si", 0.5061, 0.9944, 0.0905], ["Si", 0.7472, 0.254, 0.0905], ["Si", 0.4962, 0.5042, 0.0874], ["Si", 0.7524, 0.7484, 0.0868], ["Ge", 0.1236, 0.3747, 0.0416], ["Si", 0.3893, 0.1299, 0.0514], ["Ge", 0.1193, 0.8811, 0.0404], ["Si", 0.3746, 0.636, 0.0444], ["Ge", 0.6213, 0.3737, 0.0447], ["Si", 0.8776, 0.139, 0.0477], ["Ge", 0.6232, 0.8692, 0.0417], ["Si", 0.8826, 0.631, 0.0419], ["Si", 0.9758, 0.2712, 0.9987], ["Ge", 0.2787, 0.0042, 0.0044], ["Si", 0.0203, 0.7347, 0.9937], ["Ge", 0.235, 0.5275, 0.9982], ["Si", 0.5208, 0.2238, 0.0024], ["Ge", 0.7386, 0.0277, 0.0039], ["Si", 0.4692, 0.776, 0.9972], ["Ge", 0.7683, 0.4821, 0.0012], ["Hf", 0.3397, 0.909, 0.7529], ["O", 0.28, 0.973, 0.8695], ["O", 0.4231, 0.0322, 0.7137], ["Al", 0.3205, 0.2514, 0.7598], ["Al", 0.674, 0.6224, 0.7475], ["O", 0.4964, 0.4907, 0.5766], ["Al", 0.3985, 0.6215, 0.5818], ["Al", 0.5253, 0.6386, 0.6665], ["O", 0.1594, 0.058, 0.6741], ["Al", 0.9417, 0.0569, 0.5721], ["O", 0.4136, 0.2603, 0.5454], ["Al", 0.4695, 0.1921, 0.602], ["O", 0.6981, 0.4302, 0.8637], ["O", 0.0695, 0.2871, 0.653], ["Al", 0.7759, 0.5353, 0.6608], ["Al", 0.6316, 0.4297, 0.597], ["O", 0.7445, 0.7903, 0.4942], ["O", 0.9129, 0.8744, 0.6311], ["Al", 0.4787, 0.8926, 0.6113], ["O", 0.8631, 0.1091, 0.8078], ["O", 0.2338, 0.2144, 0.4848], ["O", 0.2167, 0.4909, 0.8565], ["O", 0.4673, 0.956, 0.7992], ["Al", 0.486, 0.3056, 0.8374], ["O", 0.6704, 0.1097, 0.7357], ["Hf", 0.0486, 0.9066, 0.6728], ["O", 0.887, 0.9712, 0.7121], ["O", 0.0308, 0.201, 0.9583], ["Al", 0.2357, 0.0313, 0.6], ["Al", 0.2069, 0.328, 0.8475], ["Al", 0.4549, 0.4519, 0.7521], ["O", 0.8108, 0.9974, 0.955], ["O", 0.1113, 0.4935, 0.6016], ["O", 0.7069, 0.5334, 0.9538], ["Al", 0.7032, 0.112, 0.793], ["Al", 0.8752, 0.3849, 0.7243], ["O", 0.7607, 0.5032, 0.5792], ["O", 0.1703, 0.7594, 0.5554], ["Hf", 0.0784, 0.7808, 0.777], ["O", 0.8603, 0.1579, 0.6119], ["O", 0.7344, 0.7941, 0.5783], ["O", 0.974, 0.7921, 0.9457], ["Al", 0.9585, 0.7288, 0.8902], ["Hf", 0.1133, 0.5767, 0.5482], ["Al", 0.1568, 0.505, 0.7403], ["Al", 0.5271, 0.1587, 0.7136], ["O", 0.3345, 0.2878, 0.8152], ["O", 0.5013, 0.4605, 0.8071], ["O", 0.9631, 0.6744, 0.568], ["O", 0.307, 0.1687, 0.6141], ["O", 0.0149, 0.1837, 0.5479], ["O", 0.2718, 0.2313, 0.7057], ["O", 0.7766, 0.5094, 0.7159], ["Al", 0.6976, 0.103, 0.5991], ["O", 0.9025, 0.4367, 0.6506], ["O", 0.8765, 0.603, 0.8862], ["O", 0.2953, 0.4911, 0.9487], ["O", 0.5201, 0.8735, 0.8708], ["Al", 0.3883, 0.2391, 0.9129], ["Al", 0.1444, 0.1381, 0.9277], ["O", 0.0636, 0.0075, 0.907], ["Al", 0.0342, 0.8237, 0.5844], ["Al", 0.7827, 0.081, 0.6942], ["Al", 0.6015, 0.5753, 0.8279], ["O", 0.1279, 0.6052, 0.7842], ["O", 0.1201, 0.6349, 0.9794], ["O", 0.6193, 0.5115, 0.6477], ["Al", 0.1384, 0.9199, 0.8653], ["O", 0.7216, 0.7547, 0.7213], ["Al", 0.3481, 0.1323, 0.5165], ["O", 0.1681, 0.5599, 0.6858], ["O", 0.2579, 0.7884, 0.8017], ["O", 0.4188, 0.7825, 0.5694], ["O", 0.1016, 0.7528, 0.862], ["O", 0.8882, 0.9003, 0.4461], ["Al", 0.9637, 0.2276, 0.7923], ["Al", 0.0736, 0.455, 0.6546], ["O", 0.6344, 0.2475, 0.8129], ["O", 0.2956, 0.433, 0.7508], ["O", 0.5275, 0.5745, 0.7221], ["O", 0.879, 0.3722, 0.9825], ["O", 0.0831, 0.9861, 0.6008], ["O", 0.7066, 0.9595, 0.8139], ["Al", 0.8123, 0.6505, 0.5844], ["O", 0.4508, 0.05, 0.4859], ["Al", 0.4243, 0.0034, 0.8547], ["Al", 0.912, 0.2748, 0.6428], ["O", 0.1478, 0.9233, 0.7419], ["O", 0.856, 0.2731, 0.4722], ["Al", 0.7934, 0.8846, 0.5364], ["O", 0.9516, 0.9083, 0.5439], ["Al", 0.7463, 0.8348, 0.6357], ["O", 0.3098, 0.8024, 0.4816], ["O", 0.6522, 0.1321, 0.4532], ["O", 0.268, 0.0857, 0.956], ["Al", 0.5839, 0.8571, 0.8177], ["Al", 0.3349, 0.1039, 0.6691], ["Al", 0.1198, 0.2012, 0.697], ["O", 0.5393, 0.0394, 0.5915], ["O", 0.6226, 0.1287, 0.9852], ["O", 0.8039, 0.6773, 0.6415], ["O", 0.7728, 0.0364, 0.5544], ["O", 0.7132, 0.0055, 0.6495], ["O", 0.4794, 0.2872, 0.7441], ["O", 0.0349, 0.4091, 0.7241], ["O", 0.4882, 0.1869, 0.6606], ["O", 0.1413, 0.6352, 0.4626], ["O", 0.0432, 0.4564, 0.4972], ["Al", 0.9263, 0.9428, 0.9264], ["Al", 0.298, 0.8413, 0.535], ["O", 0.6243, 0.2648, 0.5968], ["O", 0.3229, 0.7718, 0.711], ["Al", 0.7365, 0.5455, 0.9004], ["O", 0.586, 0.7119, 0.7954], ["O", 0.4439, 0.2702, 0.9627], ["O", 0.0569, 0.9655, 0.8175], ["O", 0.1388, 0.7781, 0.6413], ["O", 0.0431, 0.163, 0.747], ["O", 0.8523, 0.3335, 0.7783], ["Al", 0.855, 0.8236, 0.7335], ["O", 0.2775, 0.0918, 0.7761], ["O", 0.5739, 0.7882, 0.6438], ["O", 0.5065, 0.7217, 0.9518], ["O", 0.4322, 0.3804, 0.8855], ["O", 0.3012, 0.5411, 0.5437], ["Al", 0.3354, 0.5053, 0.8966], ["O", 0.614, 0.6418, 0.8787], ["O", 0.8418, 0.239, 0.6932], ["O", 0.3423, 0.9504, 0.6337], ["O", 0.4653, 0.1535, 0.871], ["O", 0.0389, 0.0881, 0.4643], ["O", 0.7192, 0.5315, 0.7917], ["O", 0.8881, 0.8755, 0.8757], ["O", 0.2849, 0.0035, 0.5456], ["O", 0.3645, 0.3741, 0.4482], ["O", 0.9994, 0.7621, 0.7177], ["Al", 0.4197, 0.4226, 0.5322], ["Al", 0.8737, 0.9469, 0.824], ["Al", 0.2279, 0.6519, 0.8369], ["Hf", 0.0271, 0.247, 0.4928], ["Al", 0.4935, 0.7343, 0.8974], ["O", 0.5108, 0.4864, 0.4918], ["O", 0.2285, 0.2463, 0.8969], ["O", 0.3725, 0.8822, 0.9862], ["O", 0.3625, 0.656, 0.8752], ["Al", 0.2506, 0.6935, 0.6689], ["O", 0.0803, 0.263, 0.8249], ["Al", 0.1275, 0.0533, 0.7759], ["O", 0.3794, 0.6323, 0.639], ["O", 0.8962, 0.8206, 0.7887], ["Al", 0.7327, 0.3823, 0.8127]]}, "structure_after_r2scan": {"lattice_angstrom": [[10.99, 0.0, 0.0], [0.0, 10.99, 0.0], [0.0, 0.0, 31.211]], "sites_fractional": [["Si", 0.9795, 0.9901, 0.4285], ["Si", 0.2697, 0.2612, 0.4377], ["Si", 0.0358, 0.5192, 0.4452], ["Si", 0.2378, 0.7277, 0.4418], ["Si", 0.5232, 0.0453, 0.4419], ["Si", 0.7504, 0.2205, 0.4361], ["Si", 0.4758, 0.4658, 0.4439], ["Si", 0.7759, 0.7878, 0.4423], ["Ge", 0.1195, 0.3698, 0.3978], ["Si", 0.3845, 0.1326, 0.3936], ["Ge", 0.1303, 0.868, 0.3971], ["Si", 0.3789, 0.6184, 0.4002], ["Ge", 0.6283, 0.3708, 0.4005], ["Si", 0.8696, 0.12, 0.386], ["Ge", 0.6142, 0.8751, 0.4018], ["Si", 0.8804, 0.6281, 0.404], ["Si", 0.9982, 0.25, 0.3499], ["Ge", 0.2539, 0.001, 0.3524], ["Si", 0.9995, 0.7461, 0.3532], ["Ge", 0.2523, 0.5, 0.3527], ["Si", 0.5053, 0.256, 0.3507], ["Ge", 0.7377, 0.9903, 0.3494], ["Si", 0.4969, 0.7473, 0.3543], ["Ge", 0.7541, 0.5039, 0.3555], ["Si", 0.1236, 0.1264, 0.3081], ["Si", 0.3764, 0.3736, 0.3081], ["Si", 0.1236, 0.6264, 0.3081], ["Si", 0.3764, 0.8736, 0.3081], ["Si", 0.6236, 0.1264, 0.3081], ["Si", 0.8764, 0.3736, 0.3081], ["Si", 0.6236, 0.6264, 0.3081], ["Si", 0.8764, 0.8736, 0.3081], ["Si", 0.9986, 0.0014, 0.2651], ["Si", 0.2514, 0.2486, 0.2651], ["Si", 0.9986, 0.5014, 0.2651], ["Si", 0.2514, 0.7486, 0.2651], ["Si", 0.4986, 0.0014, 0.2651], ["Si", 0.7514, 0.2486, 0.2651], ["Si", 0.4986, 0.5014, 0.2651], ["Si", 0.7514, 0.7486, 0.2651], ["Ge", 0.1236, 0.3736, 0.2211], ["Si", 0.3764, 0.1264, 0.2211], ["Ge", 0.1236, 0.8736, 0.2211], ["Si", 0.3764, 0.6264, 0.2211], ["Ge", 0.6236, 0.3736, 0.2211], ["Si", 0.8764, 0.1264, 0.2211], ["Ge", 0.6236, 0.8736, 0.2211], ["Si", 0.8764, 0.6264, 0.2211], ["Si", 0.9986, 0.2486, 0.1761], ["Ge", 0.2514, 0.0014, 0.1761], ["Si", 0.9986, 0.7486, 0.1761], ["Ge", 0.2514, 0.5014, 0.1761], ["Si", 0.4986, 0.2486, 0.1761], ["Ge", 0.7514, 0.0014, 0.1761], ["Si", 0.4986, 0.7486, 0.1761], ["Ge", 0.7514, 0.5014, 0.1761], ["Si", 0.1236, 0.1264, 0.132], ["Si", 0.3764, 0.3736, 0.132], ["Si", 0.1236, 0.6264, 0.132], ["Si", 0.3764, 0.8736, 0.132], ["Si", 0.6236, 0.1264, 0.132], ["Si", 0.8764, 0.3736, 0.132], ["Si", 0.6236, 0.6264, 0.132], ["Si", 0.8764, 0.8736, 0.132], ["Si", 0.9995, 0.0009, 0.0882], ["Si", 0.2508, 0.2504, 0.089], ["Si", 0.0016, 0.4998, 0.0882], ["Si", 0.2461, 0.7547, 0.0875], ["Si", 0.5055, 0.9938, 0.0906], ["Si", 0.7454, 0.2535, 0.0909], ["Si", 0.497, 0.5031, 0.0878], ["Si", 0.7528, 0.7469, 0.0874], ["Ge", 0.1242, 0.3708, 0.0428], ["Si", 0.3872, 0.1272, 0.0508], ["Ge", 0.1197, 0.881, 0.0386], ["Si", 0.3749, 0.6336, 0.0447], ["Ge", 0.6181, 0.371, 0.0443], ["Si", 0.8754, 0.1344, 0.0498], ["Ge", 0.6245, 0.8681, 0.0427], ["Si", 0.8802, 0.6254, 0.0428], ["Si", 0.9752, 0.2635, 0.0023], ["Ge", 0.2841, 0.9996, 0.0021], ["Si", 0.0199, 0.7255, 0.9965], ["Ge", 0.2347, 0.5219, 0.0007], ["Si", 0.5198, 0.2183, 0.0023], ["Ge", 0.7397, 0.0247, 0.0055], ["Si", 0.4731, 0.773, 0.999], ["Ge", 0.7702, 0.4736, 0.0022], ["Hf", 0.3288, 0.8687, 0.7522], ["O", 0.2727, 0.9197, 0.8695], ["O", 0.4029, 0.9986, 0.7141], ["Al", 0.301, 0.2149, 0.7619], ["Al", 0.6604, 0.5847, 0.7477], ["O", 0.481, 0.4692, 0.5764], ["Al", 0.3871, 0.6019, 0.5811], ["Al", 0.5113, 0.6112, 0.6673], ["O", 0.1283, 0.0362, 0.6763], ["Al", 0.922, 0.0399, 0.569], ["O", 0.4002, 0.2454, 0.5458], ["Al", 0.4509, 0.1718, 0.6043], ["O", 0.691, 0.4051, 0.8633], ["O", 0.057, 0.2586, 0.6486], ["Al", 0.769, 0.5102, 0.66], ["Al", 0.6167, 0.408, 0.5964], ["O", 0.7299, 0.7742, 0.4911], ["O", 0.8998, 0.8494, 0.6282], ["Al", 0.4596, 0.8726, 0.6134], ["O", 0.8498, 0.077, 0.8117], ["O", 0.2236, 0.2041, 0.4848], ["O", 0.2117, 0.4786, 0.8593], ["O", 0.4529, 0.9135, 0.7995], ["Al", 0.4643, 0.2704, 0.8385], ["O", 0.6552, 0.0802, 0.736], ["Hf", 0.0321, 0.8769, 0.6716], ["O", 0.8667, 0.9392, 0.7119], ["O", 0.0296, 0.1831, 0.964], ["Al", 0.2187, 0.0142, 0.5987], ["Al", 0.188, 0.316, 0.8482], ["Al", 0.4378, 0.4185, 0.7538], ["O", 0.8065, 0.9877, 0.9561], ["O", 0.1007, 0.4683, 0.592], ["O", 0.701, 0.5104, 0.9543], ["Al", 0.6922, 0.0792, 0.7937], ["Al", 0.8623, 0.3445, 0.7252], ["O", 0.7441, 0.4805, 0.5765], ["O", 0.1545, 0.7495, 0.5534], ["Hf", 0.0638, 0.7293, 0.7739], ["O", 0.8412, 0.1328, 0.61], ["O", 0.7197, 0.7707, 0.5762], ["O", 0.964, 0.7763, 0.9487], ["Al", 0.9513, 0.7051, 0.8949], ["Hf", 0.1038, 0.5672, 0.5419], ["Al", 0.1376, 0.4564, 0.7344], ["Al", 0.5083, 0.1256, 0.715], ["O", 0.311, 0.2617, 0.8161], ["O", 0.4876, 0.4256, 0.8088], ["O", 0.9492, 0.6563, 0.5646], ["O", 0.2878, 0.1501, 0.6154], ["O", 0.9965, 0.1697, 0.5476], ["O", 0.2482, 0.1995, 0.7085], ["O", 0.773, 0.4739, 0.7145], ["Al", 0.6786, 0.0806, 0.5984], ["O", 0.8927, 0.4108, 0.6454], ["O", 0.873, 0.5777, 0.8886], ["O", 0.2906, 0.4705, 0.9521], ["O", 0.5184, 0.8451, 0.8713], ["Al", 0.3677, 0.2032, 0.916], ["Al", 0.131, 0.1242, 0.9286], ["O", 0.0545, 0.9912, 0.9083], ["Al", 0.0143, 0.8087, 0.5801], ["Al", 0.7661, 0.051, 0.6937], ["Al", 0.5941, 0.5376, 0.8296], ["O", 0.0759, 0.5571, 0.7708], ["O", 0.1207, 0.6287, 0.9806], ["O", 0.6104, 0.4894, 0.6474], ["Al", 0.1233, 0.8965, 0.8673], ["O", 0.7078, 0.7168, 0.7219], ["Al", 0.3379, 0.1189, 0.5161], ["O", 0.1484, 0.5155, 0.6802], ["O", 0.2393, 0.7322, 0.8017], ["O", 0.4019, 0.7652, 0.571], ["O", 0.0969, 0.729, 0.8698], ["O", 0.8794, 0.8942, 0.4469], ["Al", 0.9518, 0.1953, 0.7954], ["Al", 0.0628, 0.4231, 0.6428], ["O", 0.6182, 0.2106, 0.8156], ["O", 0.2799, 0.4037, 0.7499], ["O", 0.515, 0.5373, 0.7224], ["O", 0.8825, 0.3652, 0.9838], ["O", 0.0678, 0.9655, 0.5979], ["O", 0.6973, 0.9228, 0.8112], ["Al", 0.7987, 0.6265, 0.5816], ["O", 0.4427, 0.0408, 0.4851], ["Al", 0.4127, 0.9668, 0.8552], ["Al", 0.8985, 0.2479, 0.6402], ["O", 0.1413, 0.8799, 0.7419], ["O", 0.846, 0.2655, 0.4727], ["Al", 0.7726, 0.8657, 0.5343], ["O", 0.9307, 0.8932, 0.541], ["Al", 0.7319, 0.8094, 0.6334], ["O", 0.3027, 0.7917, 0.4818], ["O", 0.6456, 0.1256, 0.4537], ["O", 0.2705, 0.0782, 0.951], ["Al", 0.5752, 0.8204, 0.8177], ["Al", 0.3092, 0.0799, 0.6707], ["Al", 0.0911, 0.1861, 0.6999], ["O", 0.5201, 0.0186, 0.5931], ["O", 0.6259, 0.1266, 0.9867], ["O", 0.7916, 0.6524, 0.6392], ["O", 0.7495, 0.0162, 0.5526], ["O", 0.6986, 0.9786, 0.6482], ["O", 0.4598, 0.2502, 0.7472], ["O", 0.0255, 0.3419, 0.7241], ["O", 0.4663, 0.1605, 0.6629], ["O", 0.1343, 0.6269, 0.4621], ["O", 0.0311, 0.448, 0.4936], ["Al", 0.9167, 0.9245, 0.9274], ["Al", 0.2869, 0.8275, 0.535], ["O", 0.6063, 0.2425, 0.5991], ["O", 0.3147, 0.7276, 0.7116], ["Al", 0.7329, 0.5176, 0.901], ["O", 0.5769, 0.6742, 0.7965], ["O", 0.4413, 0.2534, 0.9617], ["O", 0.0453, 0.9361, 0.819], ["O", 0.1315, 0.7515, 0.6433], ["O", 0.0274, 0.1234, 0.7514], ["O", 0.8318, 0.2904, 0.7778], ["Al", 0.8391, 0.7919, 0.7336], ["O", 0.2637, 0.0547, 0.7786], ["O", 0.5578, 0.7644, 0.6442], ["O", 0.5202, 0.7133, 0.9554], ["O", 0.4173, 0.3469, 0.8866], ["O", 0.2924, 0.5306, 0.5406], ["Al", 0.3324, 0.4764, 0.9001], ["O", 0.6105, 0.6129, 0.8794], ["O", 0.8318, 0.2066, 0.6913], ["O", 0.3214, 0.9325, 0.6344], ["O", 0.4412, 0.1198, 0.8713], ["O", 0.0288, 0.0791, 0.4655], ["O", 0.704, 0.4904, 0.7902], ["O", 0.8819, 0.8506, 0.8773], ["O", 0.2749, 0.9897, 0.5451], ["O", 0.3591, 0.3705, 0.4564], ["O", 0.9806, 0.7347, 0.7148], ["Al", 0.4097, 0.4075, 0.5292], ["Al", 0.866, 0.9138, 0.824], ["Al", 0.2305, 0.6433, 0.8496], ["Hf", 0.0154, 0.2372, 0.4932], ["Al", 0.4994, 0.7102, 0.9013], ["O", 0.5135, 0.4814, 0.4935], ["O", 0.2091, 0.2316, 0.8969], ["O", 0.3797, 0.8796, 0.9841], ["O", 0.3639, 0.6328, 0.8832], ["Al", 0.2359, 0.6558, 0.6688], ["O", 0.0542, 0.264, 0.8271], ["Al", 0.1154, 0.0094, 0.7745], ["O", 0.3666, 0.603, 0.6385], ["O", 0.8876, 0.7865, 0.7886], ["Al", 0.7167, 0.3442, 0.8131]]}, "definitions": "The barrier for holes is the channel's valence edge less the insulator's, and that for electrons is the insulator's conduction edge less the channel's. By our own rule, the glass's valence edge passes over one filled level for every 20 anions, which in oxides usually puts it 0.2 to 0.7 eV under the highest, and with nitrogen can put it further. Its conduction edge passes over up to as many empty levels that are spread over fewer than ten atoms.", "notes_on_the_results": {"why_null": "On silicon, melts by this potential put the conduction edges of Al₂O₃, AlN and ZrO₂ 0.9 to 1.7 eV below those from internal photoemission. Si₃Ge wasn't compared, but its faces are mostly silicon, so its barriers are left null too where the cations are mostly Al or mostly Zr."}, "run_times": ["r²SCAN and HSE06 on the channel's crystal in our DFT code (8 atoms): 120 s on 16 vCPUs (Intel Xeon).", "melt, quench and vibrations of the glass with PET-MAD, 6 runs (120 atoms): 1,011 to 3,952 s each on 4 vCPUs (AMD EPYC, Intel Xeon).", "r²SCAN relaxation of the glass in our DFT code, 6 runs (120 atoms): 106 to 282 s each on 16 vCPUs (AMD EPYC, Intel Xeon).", "levels of the glass in our DFT code, once with HSE06 and twice with dielectric-dependent PBE0, 6 runs (120 atoms): 231 to 403 s each on 16 vCPUs (AMD EPYC, Intel Xeon).", "melt and quench of the insulator on the channel with PET-MAD, 10 runs (239 atoms): 522 to 1,319 s each on 16 vCPUs (AMD EPYC, Intel Xeon).", "r²SCAN relaxation of the stack in our DFT code, 10 runs (239 atoms): 131 to 323 s each on 16 vCPUs (AMD EPYC, Intel Xeon)."]}